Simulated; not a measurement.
{"formula": "MgZnSi2As4", "space_group": "I-4", "property": "second-order optical susceptibility", "method": {"name": "r²SCAN perturbation theory to third order, for the electrons at low frequency with the ions held", "program": "The DFT code, with our own scripts for the figures over directions", "known_error": "In our tests on CdTe, ZnGeP₂, GaAs and ZnO, whose gaps in r²SCAN are under 1.5 eV, the largest entries were 1.2, 1.2, 1.35 and 3.2 times those measured with infrared light (ZnO's by Zu et al., arXiv:2304.14532), and a smaller entry was far rougher."}, "notes": ["The response has local fields but no excitons, and keeps r²SCAN's own gap, which is about 1.5 eV on its k-mesh, though a mesh can miss the band edges.", "d is half of χ⁽²⁾, in Voigt's notation with x, y and z along a, b and c. Symmetry, and Kleinman's at low frequency, gives the entries that aren't listed, and all change sign in the inverted crystal.", "A powder's d is Kurtz and Perry's root mean square over orientations, which ignores phase matching. The largest d is a size, without its sign.", "A direction in square brackets is a lattice vector's.", "The remaining notes are on the crystal's structure and ground state.", "The gap in r²SCAN is typically 20 to 30% too narrow, by our tests."], "structure": {"cell": {"a": 5.742, "c": 10.893}, "sites": [["Mg", "2a", 0, 0, 0], ["Zn", "2c", 0, 0.5, 0.25], ["Si", "2b", 0, 0, 0.5], ["Si", "2d", 0, 0.5, 0.75], ["As", "8g", 0.2253, 0.2425, 0.6282]], "relaxed_in": "r²SCAN", "starting_structure": "a calculated one from the Open Quantum Materials Database"}, "values": {"powder_d_pm_per_V": 66.7, "largest_d_with_pump_and_harmonic_polarised_alike_pm_per_V": 91.2, "light_polarised_for_that_d": "along [221]", "d_pm_per_V": {"d14": 79.0, "d31": 0.13}, "refractive_indices_for_light_polarised": {"across c": 3.135, "along c": 3.171}, "miller_ratio_pm_per_V": 0.095}, "ground_state": {"method": "r²SCAN", "program": "dft", "energy_above_hull_meV_per_atom": 14, "magnetic_order": "none"}, "notes_on_the_results": {"notes": ["Miller's ratio is the powder's d over the cube of the mean linear susceptibility. The run bounds its own numerical error at 0.04 pm/V in an entry of d."]}, "run_times": {"this_property": ["r²SCAN DFPT Raman tensors and χ⁽²⁾ with their ground state (8 atoms, 4×4×4 k-mesh, 8×8×8 k-mesh for the density and further k-points of its own for the field's response): 5.9 min on 16 vCPUs (AMD EPYC)."]}}